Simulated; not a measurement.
{"formula": "La3Y13O24", "space_group": "C2", "property": "relaxed structure and formation energy", "method": {"name": "r²SCAN", "program": "dft", "known_error": "On oxides and halides in our tests, it missed measured formation enthalpies by 0.07 eV per atom and volumes by 1% on average. Its competing phases and elements may have used one too. Put on one zero, their energies agreed within 0.13 meV per atom in nine of ten, but about one magnetic run in fifty ended in another state."}, "notes": ["A learned potential took the relaxation's first steps, and DFT finished it. No distortion of lower symmetry was looked for, except any that an order of spins or orbitals brings, so the crystal may be unstable against one.", "The hull is built from a list of measured and predicted phases of these elements, in the same method. Most of those were relaxed by a learned potential and then loosely by DFT, which in a few left the potential's cell as it was.", "In our tests the cohesive energies of 22 transition metals missed by 0.4 eV per atom on average, and a compound carries its elements' errors in proportion.", "A label such as La1 counts that element's sites, in the structure's order.", "The formation energy is relative to double hcp La, hcp Y (ferromagnetic in r²SCAN, unlike the real metal; the moments lower that metal by about 40 meV per Y atom) and O₂ molecules.", "The gap in r²SCAN is typically 20 to 30% too narrow, by our tests."], "values": {"formation_energy_eV_per_atom": -3.819, "energy_above_hull_meV_per_atom": 17, "cohesive_energy_eV_per_atom": 7.16, "band_gap_eV": 4.19, "gap_is_direct": false, "least_direct_gap_eV": 4.35, "density_g_per_cm3": 5.22, "volume_Å3_per_atom": 15.55, "magnetic_order": "none", "dimensions_of_bonding": 3, "is_polar": true, "nearest_neighbours_Å": {"Y–O": 2.24, "La–O": 2.35}, "neighbours": {"La1 and La2": "6 O at 2.35 to 2.49 Å", "Y1, Y2, Y3, Y4, Y5, Y6, Y7 and Y8": "6 O at 2.24 to 2.36 Å", "O1, O2, O4, O5, O9 and O10": "3 Y at 2.26 to 2.35 Å and 1 La at 2.37 to 2.44 Å", "O3, O7, O8 and O11": "4 Y at 2.24 to 2.36 Å", "O6": "2 Y at 2.26 and 2.33 Å and 2 La at 2.35 and 2.36 Å", "O12": "3 Y (1 at 2.26, 1 at 2.28 and 1 at 2.31 Å) and 1 La at 2.49 Å"}, "shortest_distances_of_other_pairs_Å": {"Y–Y": 3.5, "La–Y": 3.58}, "lowest_mixture_of_other_formulas": [{"formula": "Y2O3", "space_group": "Ia-3", "share_of_atoms": 0.812, "formation_energy_eV_per_atom": -3.871, "structure_is_from": "the Materials Project"}, {"formula": "La2O3", "space_group": "P-3m1", "share_of_atoms": 0.188, "formation_energy_eV_per_atom": -3.683, "structure_is_from": "the Materials Project"}], "energy_above_that_mixture_meV_per_atom": 17}, "structure": {"cell": {"a": 15.157, "b": 10.759, "c": 10.746, "beta": 134.78}, "sites": [["La", "2a", 0, 0, 0], ["La", "4c", 0.2199, 0.5264, 0.9707], ["Y", "2a", 0, 0.4899, 0], ["Y", "2b", 0, 0.0599, 0.5], ["Y", "2b", 0, 0.5624, 0.5], ["Y", "4c", 0.0048, 0.7742, 0.2538], ["Y", "4c", 0.0065, 0.2806, 0.2618], ["Y", "4c", 0.2191, 0.0282, 0.4716], ["Y", "4c", 0.2476, 0.7792, 0.7123], ["Y", "4c", 0.2492, 0.2751, 0.7792], ["O", "4c", 0.0971, 0.406, 0.7005], ["O", "4c", 0.0968, 0.6467, 0.9926], ["O", "4c", 0.098, 0.9076, 0.4873], ["O", "4c", 0.1056, 0.153, 0.2232], ["O", "4c", 0.1229, 0.1422, 0.771], ["O", "4c", 0.1275, 0.9043, 0.9759], ["O", "4c", 0.1298, 0.636, 0.478], ["O", "4c", 0.131, 0.4204, 0.2822], ["O", "4c", 0.1329, 0.3649, 0.0162], ["O", "4c", 0.134, 0.6855, 0.7497], ["O", "4c", 0.1421, 0.1761, 0.5242], ["O", "4c", 0.1487, 0.8749, 0.2736]], "relaxed_in": "r²SCAN", "before_relaxation": {"source": "a guess, made by putting other elements into another crystal's structure, and relaxing or resizing it with learned potentials", "space_group": "C2", "cell": {"a": 15.172, "b": 10.753, "c": 10.746, "beta": 134.85}, "sites": [["La", "2a", 0, 0, 0], ["La", "4c", 0.2208, 0.5254, 0.9716], ["Y", "2a", 0, 0.4893, 0], ["Y", "2b", 0, 0.0587, 0.5], ["Y", "2b", 0, 0.5617, 0.5], ["Y", "4c", 0.0044, 0.7737, 0.2531], ["Y", "4c", 0.0063, 0.2797, 0.2615], ["Y", "4c", 0.2194, 0.0276, 0.4719], ["Y", "4c", 0.2478, 0.7782, 0.7128], ["Y", "4c", 0.2493, 0.2746, 0.7792], ["O", "4c", 0.0973, 0.4056, 0.7011], ["O", "4c", 0.0973, 0.6457, 0.993], ["O", "4c", 0.0976, 0.9068, 0.4869], ["O", "4c", 0.1052, 0.1525, 0.2228], ["O", "4c", 0.1228, 0.1417, 0.7711], ["O", "4c", 0.1274, 0.904, 0.9759], ["O", "4c", 0.1296, 0.6352, 0.4777], ["O", "4c", 0.131, 0.4196, 0.2821], ["O", "4c", 0.1328, 0.3635, 0.0162], ["O", "4c", 0.1346, 0.6851, 0.7508], ["O", "4c", 0.1423, 0.1755, 0.5244], ["O", "4c", 0.1483, 0.8743, 0.2728]]}}, "notes_on_the_results": {"notes": ["Through its 6 O, La1 shares edges with 6 Y, and corners with 2 La (La–O–La 118°) and 4 Y. Through its 6 O, La2 shares edges with 6 Y, and corners with 1 La (La–O–La 118°) and 5 Y. Through its 6 O, each Y shares edges with 0 to 3 La and 3 to 6 Y, and corners with 0 to 3 La and 3 to 6 Y (Y–O–Y 121 to 132°).", "Another structure of this formula, one built by analogy with a form of Gd₃Y₁₃O₂₄, in space group P1, is level with the crystal, and has nearly the same volume.", "The relaxed crystal is itself among the listed phases, one built by analogy with a form of Gd₃Y₁₃O₂₄.", "No moments survive from a start with parallel spins.", "The band gap is indirect, from a point near k = (0.76, 0, −0.02) to Γ. The least direct gap lies at Γ. Here k is in the reciprocal axes of the conventional cell."]}, "run_times": {"relaxation_and_ground_state": ["The learned potential PET-MAD, first guess at the structure, which DFT may not use (40 atoms): 12 s on 4 vCPUs (Intel Xeon).", "r²SCAN single point, 2 runs (40 atoms): 25 s (24 k-points, spin-polarised) and 31 s (4×4×4 k-mesh) on 16 vCPUs (AMD EPYC).", "r²SCAN relaxation (40 atoms, 24 k-points, 4 steps): 23 s on 16 vCPUs (AMD EPYC).", "r²SCAN single point with band energies, 3 runs (40 atoms, 24 k-points): from 22 s (bands at 21 k-points) to 57 s (bands at 68 k-points) on 16 vCPUs (AMD EPYC), summing to 1.8 min.", "Together these used 50 vCPU-minutes."]}}